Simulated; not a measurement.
{"formula": "Sr5OS4", "space_group": "I4", "property": "relaxed structure and formation energy", "method": {"name": "r²SCAN+rVV10", "program": "dft", "known_error": "On compounds with a large volume per atom in our tests, it missed measured formation enthalpies by 0.06 eV per atom and volumes by 1.7% on average. Its competing phases and elements may have used one too. Put on one zero, their energies agreed within 0.13 meV per atom in nine of ten, but about one magnetic run in fifty ended in another state."}, "notes": ["A learned potential took the relaxation's first steps, and DFT finished it. No distortion of lower symmetry was looked for, except any that an order of spins or orbitals brings, so the crystal may be unstable against one.", "The hull is built from a list of measured and predicted phases of these elements, in the same method. Most of those were relaxed by a learned potential and then loosely by DFT, which in a few left the potential's cell as it was.", "A label such as Sr1 counts that element's sites, in the structure's order.", "Our list of phases has no other structure of this formula, so none was compared.", "The gap in r²SCAN+rVV10 is typically 20 to 30% too narrow, by our tests."], "structure": {"cell": {"a": 9.22, "c": 5.959}, "sites": [["Sr", "2a", 0, 0, 0], ["Sr", "8c", 0.0906, 0.2784, 0.4559], ["O", "2a", 0, 0, 0.415], ["S", "8c", 0.0955, 0.2992, 0.9536]], "relaxed_in": "r²SCAN+rVV10", "before_relaxation": {"source": "a calculated one from the Alexandria database", "space_group": "I4", "cell": {"a": 9.301, "c": 6.018}, "sites": [["Sr", "2a", 0, 0, 0], ["Sr", "8c", 0.0909, 0.2797, 0.4532], ["O", "2a", 0, 0, 0.4096], ["S", "8c", 0.0964, 0.299, 0.9508]]}}, "values": {"formation_energy_eV_per_atom": -2.519, "energy_above_hull_meV_per_atom": 81, "cohesive_energy_eV_per_atom": 5.01, "band_gap_eV": 3.01, "gap_is_direct": false, "least_direct_gap_eV": 3.29, "density_g_per_cm3": 3.82, "volume_Å3_per_atom": 25.33, "magnetic_order": "none", "dimensions_of_bonding": 3, "is_polar": true, "nearest_neighbours_Å": {"Sr–O": 2.47, "Sr–S": 2.91}, "neighbours": {"Sr1": "2 O at 2.47 and 3.49 Å and 4 S at 2.91 Å [SrO₂S₄ octahedron, uneven bonds, angles 85 to 95°]", "Sr2": "1 O at 2.71 Å and 5 S at 2.93 to 3.09 Å [SrOS₅ octahedron, angles 85 to 99°]", "O": "6 Sr (1 at 2.47, 4 at 2.71 and 1 at 3.49 Å)", "S": "6 Sr at 2.91 to 3.09 Å"}, "shortest_distances_of_other_pairs_Å": {"Sr–Sr": 3.82}, "lowest_mixture_of_other_formulas": [{"formula": "SrS", "space_group": "Fm-3m", "share_of_atoms": 0.8, "formation_energy_eV_per_atom": -2.489, "structure_is_from": "the Materials Project"}, {"formula": "SrO", "space_group": "Fm-3m", "share_of_atoms": 0.2, "formation_energy_eV_per_atom": -3.043, "structure_is_from": "the Materials Project"}], "energy_above_that_mixture_meV_per_atom": 81}, "notes_on_the_results": {"notes": ["Through its 2 O and 4 S, Sr1 shares edges with 12 Sr, and corners with 6 Sr (Sr–S/O–Sr 172 to 180°). Through its 1 O and 5 S, Sr2 shares edges with 12 Sr, and corners with 6 Sr (Sr–O/S–Sr 170 to 175°).", "The formation energy is relative to fcc Sr (ferromagnetic in r²SCAN+rVV10, unlike the real metal; the moments lower that metal by about 8 meV per Sr atom), O₂ molecules and orthorhombic S₈.", "No moments survive from a start with parallel spins.", "The band gap is indirect, from Γ to the zone-boundary point k = (0.5, 0.5, 0). The least direct gap lies at a point near k = (0.38, 0.5, 0). Here k is in the reciprocal axes of the conventional cell."]}, "run_times": {"relaxation_and_ground_state": ["The learned potential PET-MAD, first guess at the structure, which DFT may not use (10 atoms): 8 s on 4 vCPUs (AMD EPYC).", "r²SCAN+rVV10 single point, 2 runs (10 atoms): 14 s (32 k-points, spin-polarised) and 19 s (160 k-points) on 4 vCPUs.", "r²SCAN+rVV10 relaxation (10 atoms, 32 k-points, 5 steps): 18 s on 4 vCPUs (AMD EPYC).", "r²SCAN+rVV10 single point with band energies, 3 runs (10 atoms, 45 k-points): from 12 s (bands at 13 k-points) to 21 s (bands at 42 k-points) on 4 vCPUs, summing to 46 s.", "Together these used 7.0 vCPU-minutes."]}}